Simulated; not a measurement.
{"material": "amorphous In₁₁Sn₇Se₅₂Te₃₀", "nominal_atomic_percent": {"In": 11.0, "Se": 52.0, "Sn": 7.0, "Te": 30.0}, "how_its_cells_were_made": "A learned potential (a NEP) cooled 6 melts of about 100 atoms (starting temperature 1200 K) at 0.7 to 2.1 K/ps, under 0.3 GPa, and another, PET-MAD, annealed them. VASP, in r²SCAN+rVV10 without spin, then relaxed each glass's atoms and volume at 0 K. The melts were cooled under a load, which was chosen to bring six trial glasses near their measured densities. So fast a quench leaves more disorder than a real glass has, and the composition may really crystallise or unmix.", "cell": "Number 4 of 6. One cell's values scatter about the glass's.", "atoms_in_the_cell": {"In": 12, "Se": 53, "Sn": 7, "Te": 30}, "structure": {"method": "A learned potential's quench, last relaxed in r²SCAN+rVV10 by our DFT code.", "cubic_cell_side_angstrom": 14.85, "positions_angstrom": {"In": [[1.83, 7.58, 8.23], [6.79, 8.09, 13.33], [0.57, 11.43, 10.09], [2.51, 7.39, 4.56], [3.86, 10.09, 11.23], [13.37, 14.63, 11.98], [5.64, 6.2, 6.28], [8.29, 4.59, 8.52], [12.4, 1.61, 4.15], [5.29, 6.53, 10.06], [4.91, 5.08, 2.94], [12.17, 11.34, 11.8]], "Se": [[11.34, 7.62, 4.17], [2.93, 5.73, 6.72], [11.48, 13.37, 13.18], [10.82, 3.65, 4.78], [14.59, 10.12, 12.25], [1.06, 14.23, 12.95], [6.48, 9.92, 11.42], [14.36, 9.96, 4.54], [7.76, 1.19, 3.2], [5.84, 5.75, 12.52], [13.28, 12.85, 9.82], [5.64, 4.21, 8.86], [11.41, 14.76, 2.48], [14.4, 2.59, 2.61], [10.34, 13.65, 7.88], [6.54, 4.37, 1.12], [2.16, 0.38, 2.73], [11.55, 5.25, 1.07], [3.29, 10.76, 13.86], [14.78, 9.54, 8.39], [3.85, 11.75, 3.34], [3.81, 2.91, 0.06], [8.92, 14.0, 6.08], [1.95, 6.59, 14.29], [8.43, 11.47, 14.54], [5.18, 7.46, 3.99], [2.77, 3.68, 11.06], [2.93, 7.71, 10.67], [5.84, 8.58, 0.81], [9.2, 7.23, 13.85], [8.13, 1.96, 7.03], [1.59, 13.19, 6.44], [5.31, 3.66, 5.08], [2.96, 12.24, 10.22], [6.96, 11.6, 3.67], [0.09, 5.9, 9.56], [5.53, 11.56, 7.45], [12.01, 9.53, 14.57], [3.2, 9.38, 6.43], [8.31, 5.71, 6.17], [10.6, 3.59, 9.31], [8.32, 6.75, 10.14], [2.02, 9.1, 2.47], [8.75, 3.68, 13.09], [6.1, 8.03, 8.15], [2.21, 5.09, 2.69], [14.69, 7.67, 5.18], [14.35, 4.65, 5.57], [13.98, 1.79, 10.43], [10.53, 9.54, 10.99], [8.26, 5.09, 2.56], [12.77, 0.96, 6.65], [4.86, 0.37, 5.26]], "Sn": [[1.07, 10.72, 6.37], [4.09, 12.84, 5.7], [7.98, 3.45, 4.66], [0.87, 11.82, 13.83], [3.51, 4.88, 13.21], [10.67, 2.36, 7.05], [3.36, 8.53, 0.43]], "Te": [[2.07, 2.41, 7.78], [13.94, 3.97, 12.67], [5.06, 2.53, 10.89], [7.71, 12.98, 1.66], [1.53, 3.16, 4.26], [4.17, 13.92, 2.01], [12.29, 7.73, 10.51], [9.95, 5.76, 11.93], [9.28, 11.63, 4.96], [6.78, 12.42, 12.64], [0.33, 0.79, 0.56], [14.28, 9.2, 1.07], [7.24, 0.49, 13.67], [14.09, 4.07, 8.0], [4.39, 0.91, 13.47], [13.11, 6.18, 2.89], [11.64, 7.21, 7.81], [12.81, 2.0, 14.21], [9.52, 8.35, 2.6], [14.6, 11.95, 1.44], [12.79, 6.24, 13.96], [0.7, 0.33, 8.99], [8.54, 10.0, 7.05], [10.7, 10.64, 1.57], [8.83, 13.04, 10.01], [4.51, 0.96, 7.72], [11.33, 9.81, 7.25], [6.35, 13.55, 8.95], [8.59, 1.62, 11.49], [9.67, 1.54, 1.6]]}}, "density": {"method": "The volume that VASP's r²SCAN+rVV10 gave after the learned potential's quench.", "known_error": "It was about 4% under the measured density in 32 chalcogenide glasses and films.", "g_per_cm3": 5.18}, "thermal_conductivity": {"method": "Calculated by the harmonic theory of Allen and Feldman, in r²SCAN+rVV10 without spin, by our plane-wave PAW DFT code. That relaxed the cell's atoms again at its volume, to 0.003 eV/Å, and found its force constants by perturbation theory, at 300 eV and Γ. They were interpolated to 4×4×4 wavevectors, with the long-ranged forces of the Born charges. A mode's diffusivity sums its couplings to the others by the heat flux, and we gave that sum's delta function a Gaussian's standard deviation of 0.3 meV, which is four spacings of the lower half of the modes. The modes have Bose–Einstein statistics, and the structure is frozen at every temperature. Anharmonicity, the long free paths of sound waves, any electrons' heat and a film's interfaces are left out.", "known_error": "It usually reads low, and it failed its check on changes. For about 35 chalcogenide glasses and films at room temperature, it gave a median of about 0.75 of the measured value, and 0.6 to 1.15 for eight in ten. Most bulk selenides read about 0.7, as did Ge₂Sb₂Te₅, the best-measured film, while one laboratory's films and two Te-rich glasses mostly read high. It followed the changes among bulk Ge–Ga–Se glasses, but among like tellurides it did worse than assuming none. Other temperatures are unchecked, and many such glasses soften or crystallise below 600 K.", "at_300_k_w_per_m_k": 0.138, "along_x_y_and_z_at_300_k_w_per_m_k": [0.128, 0.137, 0.15], "by_temperature_w_per_m_k": {"100 K": 0.128, "150 K": 0.134, "200 K": 0.137, "250 K": 0.138, "300 K": 0.138, "400 K": 0.139, "500 K": 0.139, "600 K": 0.14}}, "dielectric_response": {"method": "Perturbation theory in r²SCAN+rVV10 by our DFT code, on one shifted k-point, with the ions' part from the harmonic modes at Γ. One soft mode can dominate that part in a cell.", "known_error": "These weren't checked against measurements, and defect levels in a quenched cell's gap can inflate them. In 99 chalcogenide cells the electronic constant was a median 6% above that of a method in VASP, and the static one 9%. In this cell, the program warned that the k-points may be too few for this response.", "electronic_dielectric_constant": 11.7, "static_dielectric_constant": 23.0, "mean_born_charges_e": {"In": 3.16, "Se": -1.52, "Sn": 3.13, "Te": 0.69}}, "notes_on_the_results": {"remarks": ["1 of the 6 melts showed Bragg peaks at first, and ended amorphous only when cooled again, faster."]}, "run_times": ["r²SCAN+rVV10 relaxation, perturbation theory with a field and Allen–Feldman sums in our DFT code (102 atoms): 2,895 s on 16 vCPUs (AMD EPYC)."]}